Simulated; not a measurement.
{"formula": "Tm6UO12", "space_group": "R-3", "property": "infrared spectrum", "method": {"name": "r²SCAN, from the harmonic vibrations at Γ and the Born charges", "program": "our DFT code", "known_error": "In our tests of r²SCAN on 200 measured infrared and Raman lines of 41 crystals, half of the frequencies were within 1.6% and nine in ten within 7%, soft ones worst, but no intensity was compared with a measurement; none of those tests used our PAW files with 4f in the core."}, "notes": ["By symmetry, the optical modes are 9Ag + 9Eg, seen in Raman spectra alone; and 9Au + 9Eu, seen in infrared spectra alone.", "Only a few kinds of bond are examined in naming a mode's motion, so it may also stretch others.", "The lines are at their harmonic, transverse frequencies. Stability away from Γ wasn't calculated. Intensities are areas, averaged over directions and for a mole of the formula as it's written. A relative one has the largest as 100, and is null where symmetry forbids the line. Brackets give the direction of the field that is absorbed. Only the main shares of the kinetic energy are given.", "In our test on UO₂F₂, two programs' U–O stretches differed by 5 to 7%.", "The values leave out spin–orbit coupling.", "The remaining notes are on the crystal's structure and ground state.", "Tm is calculated as trivalent, with its 4f electrons held in the core, so their moment and levels are left out. Its PAW file is pslibrary's, regenerated with an added f projector that was set by agreement with VASP.", "Tm's empty 4f level may really lie below the conduction band, and narrow the gap.", "Where empty 5f levels set the gap, that in r²SCAN can be far narrower than a hybrid functional's, and we haven't tested it against measurement.", "With spin–orbit coupling a gap in r²SCAN is usually too narrow, so it needn't be nearer the real one than the gap without.", "The ground state's values with spin–orbit coupling are our DFT code's without it, plus the changes that VASP finds in r²SCAN, since our DFT code can't add it with our PAW files that hold 4f electrons in the core."], "caution": "The crystal's structure or ground state is in some doubt; see the notes after the results.", "structure": {"cell": {"a": 9.787, "c": 9.18}, "sites": [["Tm", "18f", 0.0356, 0.2499, 0.6403], ["U", "3a", 0, 0, 0], ["O", "18f", 0.029, 0.2187, 0.3964], ["O", "18f", 0.0331, 0.1976, 0.8851]], "relaxed_in": "r²SCAN", "starting_structure": "a calculated one from the Open Quantum Materials Database"}, "values": {"infrared_active_lines": 18, "strongest_line_cm-1": 348, "its_intensity_km_per_mol": 4877, "total_intensity_km_per_mol": 15756, "highest_polar_longitudinal_frequency_cm-1": 675, "lines": [{"frequency_cm-1": 89, "symmetry": "Eg", "relative_intensity": null, "raman_active": true, "kinetic_energy": "Tm 93%"}, {"frequency_cm-1": 102, "symmetry": "Au (∥ c)", "relative_intensity": 0, "raman_active": false, "kinetic_energy": "Tm 94%"}, {"frequency_cm-1": 106, "symmetry": "Eu (⊥ c)", "relative_intensity": 4, "raman_active": false, "kinetic_energy": "Tm 62%, U 25%"}, {"frequency_cm-1": 116, "symmetry": "Ag", "relative_intensity": null, "raman_active": true, "kinetic_energy": "Tm 91%"}, {"frequency_cm-1": 123, "symmetry": "Ag", "relative_intensity": null, "raman_active": true, "kinetic_energy": "Tm 98%"}, {"frequency_cm-1": 125, "symmetry": "Eg", "relative_intensity": null, "raman_active": true, "kinetic_energy": "Tm 96%"}, {"frequency_cm-1": 127, "symmetry": "Au (∥ c)", "relative_intensity": 0, "raman_active": false, "kinetic_energy": "U 62%, Tm 28%"}, {"frequency_cm-1": 142, "symmetry": "Eu (⊥ c)", "relative_intensity": 7, "raman_active": false, "kinetic_energy": "Tm 52%, O 26%, U 22%"}, {"frequency_cm-1": 157, "symmetry": "Ag", "relative_intensity": null, "raman_active": true, "kinetic_energy": "Tm 89%"}, {"frequency_cm-1": 171, "symmetry": "Eu (⊥ c)", "relative_intensity": 3, "raman_active": false, "kinetic_energy": "Tm 94%"}, {"frequency_cm-1": 184, "symmetry": "Au (∥ c)", "relative_intensity": 0, "raman_active": false, "kinetic_energy": "Tm 84%"}, {"frequency_cm-1": 189, "symmetry": "Eg", "relative_intensity": null, "raman_active": true, "kinetic_energy": "Tm 82%, O 18%"}, {"frequency_cm-1": 242, "symmetry": "Au (∥ c)", "relative_intensity": 24, "raman_active": false, "kinetic_energy": "O 85%"}, {"frequency_cm-1": 250, "symmetry": "Eu (⊥ c)", "relative_intensity": 2, "raman_active": false, "kinetic_energy": "O 69%, U 20%"}, {"frequency_cm-1": 258, "symmetry": "Eg", "relative_intensity": null, "raman_active": true, "kinetic_energy": "O 79%, Tm 21%"}, {"frequency_cm-1": 269, "symmetry": "Ag", "relative_intensity": null, "raman_active": true, "kinetic_energy": "O 82%, Tm 18%"}, {"frequency_cm-1": 326, "symmetry": "Eg", "relative_intensity": null, "raman_active": true, "kinetic_energy": "O 96%", "motion": "stretches Tm–O"}, {"frequency_cm-1": 335, "symmetry": "Au (∥ c)", "relative_intensity": 25, "raman_active": false, "kinetic_energy": "O 95%", "motion": "stretches Tm–O"}, {"frequency_cm-1": 348, "symmetry": "Eu (⊥ c)", "relative_intensity": 100, "raman_active": false, "kinetic_energy": "O 91%", "motion": "stretches Tm–O"}, {"frequency_cm-1": 353, "symmetry": "Ag", "relative_intensity": null, "raman_active": true, "kinetic_energy": "O 99%", "motion": "stretches Tm–O"}, {"frequency_cm-1": 376, "symmetry": "Au (∥ c)", "relative_intensity": 26, "raman_active": false, "kinetic_energy": "O 96%", "motion": "stretches Tm–O"}, {"frequency_cm-1": 379, "symmetry": "Eu (⊥ c)", "relative_intensity": 19, "raman_active": false, "kinetic_energy": "O 94%", "motion": "stretches Tm–O"}, {"frequency_cm-1": 391, "symmetry": "Ag", "relative_intensity": null, "raman_active": true, "kinetic_energy": "O 100%", "motion": "stretches Tm–O"}, {"frequency_cm-1": 391, "symmetry": "Eg", "relative_intensity": null, "raman_active": true, "kinetic_energy": "O 99%", "motion": "stretches Tm–O"}, {"frequency_cm-1": 406, "symmetry": "Eg", "relative_intensity": null, "raman_active": true, "kinetic_energy": "O 99%", "motion": "stretches Tm–O"}, {"frequency_cm-1": 412, "symmetry": "Au (∥ c)", "relative_intensity": 8, "raman_active": false, "kinetic_energy": "O 96%", "motion": "stretches Tm–O"}, {"frequency_cm-1": 416, "symmetry": "Eu (⊥ c)", "relative_intensity": 47, "raman_active": false, "kinetic_energy": "O 95%", "motion": "stretches Tm–O"}, {"frequency_cm-1": 472, "symmetry": "Ag", "relative_intensity": null, "raman_active": true, "kinetic_energy": "O 99%", "motion": "stretches Tm–O"}, {"frequency_cm-1": 512, "symmetry": "Au (∥ c)", "relative_intensity": 4, "raman_active": false, "kinetic_energy": "O 99%", "motion": "stretches Tm–O"}, {"frequency_cm-1": 517, "symmetry": "Eg", "relative_intensity": null, "raman_active": true, "kinetic_energy": "O 99%"}, {"frequency_cm-1": 524, "symmetry": "Ag", "relative_intensity": null, "raman_active": true, "kinetic_energy": "O 99%", "motion": "stretches Tm–O"}, {"frequency_cm-1": 535, "symmetry": "Eu (⊥ c)", "relative_intensity": 24, "raman_active": false, "kinetic_energy": "O 96%", "motion": "stretches Tm–O and U–O"}, {"frequency_cm-1": 584, "symmetry": "Eu (⊥ c)", "relative_intensity": 19, "raman_active": false, "kinetic_energy": "O 98%", "motion": "stretches Tm–O"}, {"frequency_cm-1": 587, "symmetry": "Au (∥ c)", "relative_intensity": 10, "raman_active": false, "kinetic_energy": "O 96%", "motion": "stretches Tm–O"}, {"frequency_cm-1": 635, "symmetry": "Eg", "relative_intensity": null, "raman_active": true, "kinetic_energy": "O 99%", "motion": "stretches Tm–O"}, {"frequency_cm-1": 741, "symmetry": "Ag", "relative_intensity": null, "raman_active": true, "kinetic_energy": "O 100%", "motion": "stretches U–O and Tm–O"}]}, "ground_state": {"method": "r²SCAN", "program": "our DFT code", "energy_above_hull_meV_per_atom": 0, "magnetic_order_without_4f_moments": "none"}, "notes_on_the_results": {"notes": ["The Born charges, as means over directions and each element's atoms, are 3.81 for Tm, 5.74 for U and −2.38 for O. A line's dipole needn't follow from the mean Born charges, since their principal values run from −3.76 to −1.35 for O.", "The remaining notes are on the crystal's structure and ground state.", "The ground state's band edges weren't searched for again with spin–orbit coupling, so its gap with that may be too wide."]}, "run_times": {"this_property": ["Our DFT code, r²SCAN DFPT Γ-point phonons, permittivity and Born charges with their ground state (19 atoms, 81 k-points, 200-point k-mesh for the field's response in a reduced basis): 10 min on 16 vCPUs (AMD EPYC)."]}}